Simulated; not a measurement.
{"formula": "Sr3Be2O5", "space_group": "P2_1/c", "property": "Bader charges", "method": {"name": "r²SCAN, with Bader's analysis of the density", "program": "our DFT code", "known_error": "In our tests on over 100 crystals, our DFT code's and VASP's mean charges of an element differed by 0.01 e in the median, and by about 0.3 e at most, in perchlorates, where our DFT code's match a calculation with all the electrons."}, "notes": ["Sites are numbered by element in the order of the structure's list, and are given only where an element's atoms differ by 0.05 e or more.", "A Bader charge is not an oxidation state: in a salt it's usually smaller, and in an alloy it also counts how the atoms share the space.", "Our own script averages the atoms' charges, and gives any maximum of the density on a bond between two like atoms of a non-metal or metalloid to those atoms.", "The remaining notes are on the crystal's structure and ground state.", "The gap in r²SCAN is typically 20 to 30% too narrow, by our tests."], "values": {"mean_charges_e": {"Sr": 1.59, "Be": 1.73, "O": -1.64}, "charges_of_unlike_sites_e": {"O1": -1.71, "O2": -1.63, "O3": -1.63}, "mean_basin_volumes_Å3": {"Sr": 16.8, "Be": 1.6, "O": 17.1}}, "structure": {"cell": {"a": 3.715, "b": 9.599, "c": 7.902, "beta": 99.15}, "sites": [["Sr", "2a", 0, 0, 0], ["Sr", "4e", 0.4299, 0.1811, 0.6572], ["Be", "4e", 0.131, 0.6066, 0.1447], ["O", "2c", 0, 0, 0.5], ["O", "4e", 0.0087, 0.7396, 0.6217], ["O", "4e", 0.422, 0.5599, 0.2961]], "relaxed_in": "r²SCAN", "starting_structure": "a calculated one from the Open Quantum Materials Database"}, "ground_state": {"method": "r²SCAN", "program": "our DFT code", "energy_above_hull_meV_per_atom": 3, "magnetic_order": "none"}, "run_times": {"this_property": ["Our DFT code, r²SCAN single point with Bader charges (20 atoms, 144 k-points): 11 s on 16 vCPUs (AMD EPYC)."]}}